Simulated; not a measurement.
{"property": "adsorption energy", "adsorbate": "Si2H6", "adsorbate_name": "disilane", "adsorbate_formula": "H6Si2", "surface": "α-cristobalite SiO₂(101) with 4.9 single silanols per nm²", "series": ["Adsorption of the silanes on α-cristobalite SiO₂(101) with 4.9 single silanols per nm², changing the number of Si", "Adsorption of Si2H6 on hydroxylated crystalline oxides, changing the oxide", "Adsorption of Si2H6 on hydroxylated SiO₂, changing its form and face", "Adsorption of Si2H6 on the metals, nitrides and oxides that meet in selective deposition, changing the surface", "Adsorption of Si2H6 on α-cristobalite SiO₂(101), changing how the surface is ended"], "definition": "The energy of the slab with one adsorbate, less those of the relaxed clean slab and the free adsorbate, so that a negative one means binding. It has no zero-point, thermal or spin–orbit term.", "method": "Plane-wave PAW DFT, with a dipole correction and Gaussian smearing of 0.01 eV, extrapolated to none. r²SCAN+rVV10 relaxed the slabs at a cutoff of 570 eV with the Γ point. rev-vdW-DF2, RPBE-D3, HSE06-D3 and ωB97M-V are self-consistent single points on those structures, at 510 eV (570 for ωB97M-V). D3 is the dftd3 library's, with zero damping for RPBE and Becke–Johnson damping for HSE06. The free adsorbate is in a box, at Γ. The DFT code's cutoffs are the middle of a smooth edge, and its single points have its search for lower electronic states. The slab's runs have no spin, and that with the adsorbate was tested for a magnetic state.", "slab": "The slab was cut from the bulk crystal, with two sheets of tetrahedra. Its lowest layers are held at the bulk's places, and their cut bonds are capped with H. Its top was annealed with the learned potential PET-MAD-S 1.6, and r²SCAN+rVV10 then chose among several forms. Its cell has 64 O, 32 Si and 16 H, and one adsorbate on one side, which is 0.61 per nm².", "search": "The learned potential PET-MAD with D3 proposed poses from 80 starts and 48 further moves. DFT took a few steps in 10 trials, and went on to relax 4. The search was for the whole molecule, and didn't look for its reactions, whose products may lie much lower. Starts were put in contact, so a barrier may lie between the gas and a structure here.", "known_errors": "Against 14 measured energies of small molecules on hydroxylated silica, r²SCAN+rVV10 failed our check. It missed them by 0.51 eV on average (95% of their mean), mostly binding too strongly, and changes between like cases by 0.30 eV (326%). The other methods' errors in the energies were 83% in rev-vdW-DF2, 78% in RPBE-D3, 101% in HSE06-D3 and 93% in ωB97M-V. All but one of those cases set a powder against the best site of a small patch of glass, which has deep hollows and strained Si. They leave out additions across a Si–O bond, by a rule made after the first results. On quartz, the one crystal, r²SCAN+rVV10's error was 5%. None of those adsorbates had Si. In 76 adsorptions of molecules on silicon and, less often, its oxide and nitride, mostly weak ones, the mean differences from our values corrected to CCSD(T) were 8% (0.05 eV) for r²SCAN+rVV10, 10% for rev-vdW-DF2, 12% for ωB97M-V, 15% for RPBE-D3 and 17% for HSE06-D3. In 70 random cases, two searches that were at least as thorough as this one differed by over 0.05 eV in five (by up to 1.2 eV, or about 50%), and in a sixth only one of them found a minimum with the molecule whole. So a lower structure is missed in a few per cent or more. In 25 cases, 1.3 to 2 times the area moved the energy by 0.02 eV on average (1%), and 0.19 at most. In 27 cases on nine crystalline faces, a slab half as thick again moved it by 0.01 eV on average (1%) and 0.08 at most, but on rutile TiO₂(110) the thickness moved it by up to 0.3 eV (12%).", "adsorption_energy_eV": {"r²SCAN+rVV10": -0.35, "rev-vdW-DF2": -0.31, "RPBE-D3": -0.3, "HSE06-D3": -0.43, "ωB97M-V": -0.39}, "agreement": "The 5 functionals agree on the sign. They span 0.13 eV, or 37% of r²SCAN+rVV10's value.", "in_r²SCAN+rVV10": {"geometry": {"about": "A bond here is a distance within 0.4 Å of the sum of two covalent radii, or 0.3 Å with H.", "binding": "No atom of it is within bonding distance of the surface, and it has no ordinary hydrogen bond.", "pair_that_comes_nearest_to_a_bond_ang": {"adsorbate Si to surface O": 3.4}, "height_of_its_lowest_Si_over_the_outermost_O_ang": 1.6, "its_most_changed_bonds_free_and_adsorbed_ang": {"Si–H": [[1.485, 1.482], [1.485, 1.483], [1.485, 1.487], [1.485, 1.486]], "Si–Si": [[2.335, 2.337]]}, "largest_move_in_the_slab_but_for_H_ang": {"O": 0.07}, "shortest_distance_to_its_periodic_images_ang": 9.36}, "parts_of_the_energy_eV": {"straining_the_slab": 0.01, "straining_the_adsorbate": 0.0, "joining_the_two_in_those_shapes": -0.36}, "rVV10's_term_within_the_whole_eV": -0.22, "bader_charges_e": {"warning": "Some basins in these runs were ill defined or lay off the nuclei, so these charges are less sure than usual.", "net_on_the_adsorbate's_atoms": 0.02}, "dipole_of_the_free_adsorbate_debye": 0.0, "shift_of_the_vacuum_level_on_adsorption_eV": 0.0, "structure": {"about": "In Å, from the slab's nearest atom, with z along the outward normal.", "cell_ang": [[12.857, 0.0, 0.0], [-2.052, 12.692, 0.0], [0.0, 0.0, 29.0]], "adsorbate": ["Si 3.44 1.20 1.31", "H 2.46 0.56 0.40", "H 4.80 1.04 0.74", "H 3.39 0.49 2.62", "Si 2.92 3.46 1.65", "H 2.73 4.19 0.37", "H 4.01 4.12 2.41", "H 1.67 3.57 2.44"], "nearest_atoms_of_the_slab": ["H 0.00 0.00 0.00", "H 2.60 6.78 -0.26", "O 2.29 4.82 -2.23", "O 2.24 -0.87 -2.04", "O 4.84 -0.72 -1.61", "O 5.47 3.68 -0.59", "O 1.70 6.85 -0.61", "O -0.51 0.77 -0.27", "O 1.10 2.48 -1.61", "Si 2.18 3.24 -2.55", "O 3.64 2.63 -2.24", "O 3.23 -2.46 -0.29", "H 6.38 3.64 -0.28", "O 6.01 1.62 -2.20", "Si 3.57 -1.72 -1.70", "H 5.30 6.21 -0.10", "Si 1.45 6.18 -2.07", "Si 5.20 3.01 -2.05", "Si -0.16 1.47 -1.69", "Si 5.90 0.05 -2.55", "O 4.88 7.06 -0.29", "H 0.93 -2.73 -0.25"]}}, "orbital_levels_from_the_vacuum_eV": {"about": "A thin slab's edges differ from a thick crystal's, and may be those of either face. An empty level within 1.2 eV of the vacuum is left out.", "r²SCAN+rVV10": {"clean_slab_over_the_whole_zone": {"highest_filled": -8.31, "lowest_empty": -1.59}, "free_adsorbate": {"highest_filled": -7.5}, "with_the_adsorbate_on_the_mesh": {"highest_filled": -7.48, "lowest_empty": -1.57, "shares_of_those_on_the_adsorbate": [0.98, 0.05]}}, "HSE06": {"clean_slab_over_the_whole_zone": {"highest_filled": -9.17, "lowest_empty": -1.4}, "free_adsorbate": {"highest_filled": -8.0}, "with_the_adsorbate_on_the_mesh": {"highest_filled": -7.94, "lowest_empty": -1.38, "shares_of_those_on_the_adsorbate": [0.98, 0.09]}}}, "runs_below": "They are those on the slab with its adsorbate, and any that ran out of memory. The references' had like inputs, and are left out with their warnings. The first steps were stopped after six on purpose, which the DFT code can call a failure.", "run_times": ["search for poses with the learned potential PET-MAD-S 1.6.0 and D3 (120 atoms): 1,937 s on 16 vCPUs (AMD EPYC).", "r²SCAN+rVV10 first steps from several poses in the DFT code, 3 runs (120 atoms): 133 to 414 s each on 8 vCPUs (AMD EPYC).", "r²SCAN+rVV10 relaxation, 4 runs (120 atoms): 29 to 167 s each on 8 vCPUs (AMD EPYC).", "r²SCAN+rVV10 single point, 2 runs (120 atoms): 126 to 205 s each on 8 vCPUs (AMD EPYC).", "rev-vdW-DF2 and RPBE single points (120 atoms): 44 s on 8 vCPUs (AMD EPYC).", "HSE06 single point (120 atoms): 14 s on one H200.", "ωB97M-V single point (120 atoms): 17 s on one H200."]}